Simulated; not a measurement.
{"formula": "VNiRuPt", "space_group": "Pmmm", "property": "plasma frequency and Fermi velocity", "method": {"name": "r²SCAN", "program": "The DFT code and BoltzTraP2 26.3.1", "known_error": "In our tests on 28 metals, its plasma frequencies missed the measured ones by 13% in the median and were mostly too high, most of all in the magnets Fe and FeSn, at 1.7 and 2.6 times the measured."}, "notes": ["BoltzTraP2 interpolated the bands from 595 irreducible k-points. The sums over the Fermi surface are at 300 K, without spin–orbit coupling. The plasma frequency is Drude's, unscreened. All electrons are taken to have one mean free path λ, which isn't calculated. Correlations that make electrons heavier are left out.", "These are the figures of the magnetic order that is given, and can change much with that order.", "The remaining notes are on the crystal's structure and ground state.", "The magnetic orders were compared without spin–orbit coupling, which is strong on Ru, and can change which is lowest.", "r²SCAN can give a metal moments that are too large, or that the real one lacks, and can choose the wrong order."], "values": {"plasma_frequency_eV": 4.75, "rms_fermi_velocity_1e5_m_per_s": 4.36, "resistivity_times_mean_free_path_1e-16_ohm_m2": 10.4, "lowest_plasma_frequency_eV": 4.56, "highest_plasma_frequency_eV": 5.01, "resistivity_times_mean_free_path_along_best_axis_1e-16_ohm_m2": 9.97, "resistivity_times_mean_free_path_along_worst_axis_1e-16_ohm_m2": 11.1, "spin_polarisation_of_current_percent": -51}, "structure": {"cell": {"a": 3.569, "b": 3.732, "c": 3.942}, "sites": [["V", "1a", 0, 0, 0], ["Ni", "1g", 0, 0.5, 0.5], ["Ru", "1f", 0.5, 0.5, 0], ["Pt", "1d", 0.5, 0, 0.5]], "relaxed_in": "r²SCAN", "starting_structure": "a calculated one from the Alexandria database"}, "ground_state": {"method": "r²SCAN", "program": "dft", "energy_above_hull_meV_per_atom": 18, "magnetic_order": "ferrimagnetic"}, "notes_on_the_results": {"notes": ["The plasma frequency is 5.01 eV along c, 4.66 along b and 4.56 along a, with a root mean square of 4.75.", "The resistivity times λ is 9.97 × 10⁻¹⁶ Ω m² along c, 10.3 along b and 11.1 along a, with a harmonic mean of 10.4.", "The mean plasma frequency is 2.34 eV for the majority spin and 4.13 eV for the minority spin, which add in squares. In these sums the two spins have 0.13 and 0.47 states per eV and atom, with root-mean-square velocities of 4.61 and 4.29 × 10⁵ m/s. With one relaxation time, the current's spin polarisation is 51%, in favour of the minority spin."]}, "run_times": {"this_property": ["r²SCAN single point with band energies, 3 runs (4 atoms, 4,004 k-points, spin-polarised): from 15 s (bands at 225 k-points) to 20 s (bands at 320 k-points) on 16 vCPUs (AMD EPYC), summing to 54 s.", "BoltzTraP2, band interpolation and Boltzmann transport, 2 runs (4 atoms, 14 bands): 15 s (225 irreducible k-points) and 16 s (595 irreducible k-points) on 4 vCPUs (Intel Xeon).", "Together these used 16 vCPU-minutes."]}}